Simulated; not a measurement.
{"case": "Fe in place of Al, Ga or In at the interface of In₀.₅Al₀.₅P on In₀.₅Ga₀.₅P(001)", "method": "The results below are calculated by density functional theory, and not measured. Each follows the name of its functional. The learned potential PET-MAD relaxed 141 starting structures. From its lowest and displacements of the best, r²SCAN in our DFT code (PAW, 500 eV, Gaussian smearing of 0.1 eV) relaxed 23 to 0.02 eV/Å on a shifted 3×3 k-mesh, and gave the listed sites' values on 7×7. The cell keeps the clean superlattice's size. HSE06, also in our DFT code, ran on the whole cell at r²SCAN's structures. Its value is its difference from r²SCAN on 2×2, added to r²SCAN's. Taking that on 2×2 with another shift instead moves the energies and shifts that are given by up to 0.01 eV. Band edges are the bulk crystal's in the same functional, placed in the cell by the potential at its atoms. A site has spin only where a moment is given, but HSE06 also allows it on the others that have no wide gap. Nothing has spin–orbit coupling.", "check_against_measurements": "Eight partition energies, of B, P and As between Si or Ge and SiGe and of Be and Zn at junctions on GaAs and InP, were compared with values worked out from measured concentrations, after scaling to the measured alloy where that differed. r²SCAN had the preferred side right in all eight and missed them by 0.05 eV (root mean square), and HSE06 by 0.07 eV, against 0.12 eV for guessing no preference. Arsenic was tested only against Ge, and the values on Si are means over two ordered alloys, of which that with 25% Ge gave P no preference. No measurement tested the segregation energies to the interface itself, the shifts, the offsets, any interstitial, any other dopant or host, or any other sort of junction.", "numerical_checks": "In 13 cases at such junctions, r²SCAN single points in VASP came within 0.02 eV of our DFT code's for one segregation energy each and any shift, and a finer k-mesh moved those by up to 0.02 eV. A longer search found no lower site for that energy. In eight more, with Li, Na, Cu, Br, Tl, Pb, Sc and Cd, r²SCAN in VASP came within 0.03 eV.", "limits": "This is one ordered interface at 0 K, with one dopant atom in each cell. It has no steps, dislocations, vacancies, clusters or second phases, which can dominate a real sample, and nothing tests whether so much of the dopant would dissolve.", "interface": "Calculated figures here are r²SCAN's, unless another method is named. The cell is a coherent (001) superlattice of 28 Å of In₀.₅Ga₀.₅P and 28 Å of In₀.₅Al₀.₅P, in the zinc-blende structure, at r²SCAN's lattice constant of In₀.₅Ga₀.₅P (a = 5.679 Å). The In₀.₅Al₀.₅P is compressed by 0.1% in the plane. The In₀.₅Ga₀.₅P is an ordered stand-in for the random alloy, in which every P has two In and two Ga neighbours. Its cations have the CuAu order, along an axis in the interface's plane. The In₀.₅Al₀.₅P is an ordered stand-in for the random alloy, in which every P has two In and two Al neighbours. Its cations have the CuAu order, along an axis in the interface's plane. The two crystals share a plane of P at each interface, which is counted with the crystal below it. The atoms and the period were relaxed in r²SCAN from the ideal lattice's sites. No intermixed or stepped interface was tried, and there are no dislocations.", "definitions": "The segregation energy is that of the cell with Fe on the lowest site found at the interface, less that with it on the lowest found in one side's interior, both in place of Al, Ga or In. It is negative where the dopant prefers the interface, which reaches from about 4.5 Å under the boundary to 3.6 Å over it. The boundary is the height at which In₀.₅Ga₀.₅P, below, meets In₀.₅Al₀.₅P. The energies in sites count from that lowest site at the interface. Every cell is neutral and has one dopant, so in an interior too the dopants form a sheet. Its carriers can pass to the other side, 1 to 2 nm away, so that reference isn't a bulk crystal's at a set Fermi level. The shift is the rise that the dopant gives to the bands of In₀.₅Al₀.₅P against those of In₀.₅Ga₀.₅P, from the electrostatic potential at each side's deep atoms, followed along its slope to the boundary. Only one of the cell's two interfaces is doped. An offset is the edge of In₀.₅Al₀.₅P less that of In₀.₅Ga₀.₅P. Sites that replace different atoms are compared at the chemical potentials that the crystals InP, GaP and AlP set. It wasn't tried in place of P or as an interstitial, where it may lie lower.", "warnings": ["There is no value at a lower density, so how far the results are from a lone dopant's is untested."], "dopant_density_in_1e14_per_cm2": 1.55, "segregation_energy_eV": {"from the interior of In₀.₅Ga₀.₅P": {"r2SCAN": 0.01, "HSE06": 0.0}, "from the interior of In₀.₅Al₀.₅P": {"r2SCAN": -0.07, "HSE06": -0.05}}, "band_offset_shift_eV": {"r2SCAN": 0.0, "HSE06": 0.0}, "lowest_site_at_the_interface": {"relaxed_in": "r2SCAN", "place": "the fourth atomic layer of In₀.₅Ga₀.₅P", "sort": "in place of Ga", "height_over_the_boundary_A": -4.3, "neighbours": "4 P at 2.36 Å", "replaces_atom": 67, "moment_muB": {"r2SCAN": 5.0}}, "partition_energy_eV": {"inside In₀.₅Al₀.₅P less inside In₀.₅Ga₀.₅P": {"r2SCAN": 0.08, "HSE06": 0.06}}, "band_offsets_eV": {"r2SCAN": {"clean": {"valence": -0.23, "conduction": 0.32}, "doped": {"valence": -0.23, "conduction": 0.32}}, "HSE06": {"clean": {"valence": -0.23, "conduction": 0.28}, "doped": {"valence": -0.23, "conduction": 0.28}}}, "sites": [{"relaxed_in": "r2SCAN", "place": "the interior of In₀.₅Ga₀.₅P", "sort": "in place of Ga", "height_over_the_boundary_A": -15.6, "neighbours": "4 P at 2.36 Å", "replaces_atom": 35, "moment_muB": {"r2SCAN": 5.0}, "counts_as_the_interface": false, "energy_eV": {"r2SCAN": -0.01, "HSE06": 0.0}}, {"relaxed_in": "r2SCAN", "place": "the interior of In₀.₅Ga₀.₅P", "sort": "in place of In", "height_over_the_boundary_A": -15.6, "neighbours": "4 P at 2.37 Å", "replaces_atom": 33, "moment_muB": {"r2SCAN": 5.0}, "counts_as_the_interface": false, "energy_eV": {"r2SCAN": 0.05}}, {"relaxed_in": "r2SCAN", "place": "the eighth atomic layer of In₀.₅Ga₀.₅P", "sort": "in place of Ga", "height_over_the_boundary_A": -9.9, "neighbours": "4 P at 2.36 Å", "replaces_atom": 51, "moment_muB": {"r2SCAN": 5.0}, "counts_as_the_interface": false, "energy_eV": {"r2SCAN": -0.01}}, {"relaxed_in": "r2SCAN", "place": "the fourth atomic layer of In₀.₅Ga₀.₅P", "sort": "in place of Ga", "height_over_the_boundary_A": -4.3, "neighbours": "4 P at 2.36 Å", "replaces_atom": 67, "moment_muB": {"r2SCAN": 5.0}, "counts_as_the_interface": true, "energy_eV": {"r2SCAN": 0.0, "HSE06": 0.0}, "band_offset_shift_eV": {"r2SCAN": 0.0, "HSE06": 0.0}}, {"relaxed_in": "r2SCAN", "place": "the fourth atomic layer of In₀.₅Ga₀.₅P", "sort": "in place of In", "height_over_the_boundary_A": -4.3, "neighbours": "4 P at 2.37 Å", "replaces_atom": 65, "moment_muB": {"r2SCAN": 5.0}, "counts_as_the_interface": true, "energy_eV": {"r2SCAN": 0.05}, "band_offset_shift_eV": {"r2SCAN": 0.0}}, {"relaxed_in": "r2SCAN", "place": "the second atomic layer of In₀.₅Ga₀.₅P", "sort": "in place of Ga", "height_over_the_boundary_A": -1.4, "neighbours": "4 P at 2.36 Å", "replaces_atom": 75, "moment_muB": {"r2SCAN": 5.0}, "counts_as_the_interface": true, "energy_eV": {"r2SCAN": 0.01, "HSE06": 0.0}, "band_offset_shift_eV": {"r2SCAN": 0.02, "HSE06": 0.01}}, {"relaxed_in": "r2SCAN", "place": "the first atomic layer of In₀.₅Al₀.₅P", "sort": "in place of Al", "height_over_the_boundary_A": 1.4, "neighbours": "4 P at 2.36 Å", "replaces_atom": 83, "moment_muB": {"r2SCAN": 5.0}, "counts_as_the_interface": true, "energy_eV": {"r2SCAN": 0.05}, "band_offset_shift_eV": {"r2SCAN": 0.03}}, {"relaxed_in": "r2SCAN", "place": "the interior of In₀.₅Al₀.₅P", "sort": "in place of Al", "height_over_the_boundary_A": 12.8, "neighbours": "4 P at 2.36 Å", "replaces_atom": 115, "moment_muB": {"r2SCAN": 5.0}, "counts_as_the_interface": false, "energy_eV": {"r2SCAN": 0.07, "HSE06": 0.05}}, {"relaxed_in": "r2SCAN", "place": "the interior of In₀.₅Al₀.₅P", "sort": "in place of In", "height_over_the_boundary_A": 12.8, "neighbours": "4 P at 2.38 Å", "replaces_atom": 113, "moment_muB": {"r2SCAN": 5.0}, "counts_as_the_interface": false, "energy_eV": {"r2SCAN": 0.13}}], "change_in_an_electrons_potential_energy": {"about": "In r²SCAN, with the dopant on that lowest site: the median over the other atoms in slices of 4 Å, against the deep atoms of In₀.₅Ga₀.₅P.", "height_over_the_boundary_A": [-26, -22, -18, -14, -10, -6, -1, 2, 6, 10, 14, 18, 22, 26, 28], "eV": [0.0, 0.0, 0.0, 0.0, 0.0, 0.02, 0.02, 0.01, 0.0, 0.0, 0.0, 0.0, 0.0, 0.0, 0.0]}, "structures": {"about": "Cartesian positions in Å, both relaxed in r²SCAN. The doped one has the lowest site at the interface, and began from PET-MAD's relaxed structure. Atoms count from 1.", "cell": [[8.032, 0.0, 0.0], [0.0, 8.032, 0.0], [0.0, 0.0, 56.7948]], "boundary_z": 27.65, "clean": ["In 0.000 -0.001 0.709", "In 4.016 4.017 0.709", "Ga 4.015 0.001 0.718", "Ga 0.000 4.015 0.718", "P 2.092 -0.088 2.131", "P 6.108 3.928 2.131", "P 5.939 0.087 2.131", "P 1.923 4.103 2.131", "In 2.006 2.008 3.546", "In 6.024 6.024 3.546", "Ga 2.008 6.024 3.549", "Ga 6.022 2.008 3.549", "P 4.099 1.923 4.965", "P 0.085 5.938 4.965", "P 3.931 6.111 4.965", "P -0.088 2.094 4.965", "In -0.001 0.000 6.382", "In 4.013 4.017 6.383", "Ga 4.015 0.001 6.382", "Ga -0.002 4.016 6.383", "P 2.093 -0.084 7.800", "P 6.108 3.932 7.800", "P 5.936 0.088 7.800", "P 1.920 4.103 7.800", "In 2.003 2.009 9.218", "In 6.021 6.026 9.218", "Ga 2.006 6.026 9.217", "Ga 6.019 2.010 9.217", "P 4.098 1.927 10.635", "P 0.083 5.941 10.635", "P 3.927 6.114 10.635", "P -0.090 2.097 10.635", "In -0.005 0.003 12.053", "In 4.010 4.020 12.053", "Ga 4.011 0.005 12.052", "Ga -0.005 4.019 12.052", "P 2.089 -0.079 13.470", "P 6.104 3.936 13.470", "P 5.933 0.092 13.470", "P 1.916 4.108 13.471", "In 2.001 2.014 14.888", "In 6.017 6.030 14.887", "Ga 2.002 6.031 14.888", "Ga 6.017 2.014 14.887", "P 4.095 1.931 16.305", "P 0.079 5.945 16.305", "P 3.924 6.118 16.305", "P -0.093 2.101 16.305", "In -0.006 0.007 17.723", "In 4.009 4.025 17.724", "Ga 4.009 0.009 17.723", "Ga -0.008 4.023 17.723", "P 2.088 -0.077 19.141", "P 6.103 3.939 19.141", "P 5.931 0.095 19.140", "P 1.914 4.110 19.140", "In 2.003 2.016 20.559", "In 6.019 6.033 20.559", "Ga 2.002 6.032 20.558", "Ga 6.018 2.016 20.558", "P 4.097 1.931 21.976", "P 0.081 5.945 21.976", "P 3.924 6.117 21.976", "P -0.092 2.100 21.976", "In -0.002 0.006 23.395", "In 4.012 4.024 23.395", "Ga 4.012 0.008 23.391", "Ga -0.005 4.022 23.392", "P 2.093 -0.081 24.811", "P 6.108 3.936 24.811", "P 5.933 0.088 24.809", "P 1.916 4.102 24.810", "In 2.009 2.010 26.233", "In 6.024 6.029 26.233", "Ga 2.007 6.026 26.224", "Ga 6.024 2.011 26.223", "P 4.107 1.921 27.649", "P 0.090 5.936 27.649", "P 3.925 6.110 27.648", "P -0.090 2.093 27.648", "In 0.003 -0.001 29.070", "In 4.018 4.015 29.071", "Al 4.018 -0.002 29.066", "Al 0.001 4.014 29.065", "P 2.102 -0.095 30.490", "P 6.117 3.923 30.490", "P 5.936 0.083 30.490", "P 1.918 4.098 30.490", "In 2.013 2.001 31.914", "In 6.028 6.019 31.915", "Al 2.011 6.017 31.911", "Al 6.028 2.003 31.911", "P 4.112 1.911 33.335", "P 0.095 5.926 33.335", "P 3.929 6.106 33.335", "P -0.086 2.091 33.335", "In 0.005 -0.007 34.757", "In 4.020 4.008 34.758", "Al 4.022 -0.008 34.756", "Al 0.004 4.008 34.757", "P 2.104 -0.099 36.179", "P 6.119 3.917 36.179", "P 5.939 0.081 36.179", "P 1.922 4.098 36.180", "In 2.014 1.999 37.602", "In 6.029 6.015 37.602", "Al 2.014 6.016 37.601", "Al 6.029 1.999 37.601", "P 4.112 1.910 39.024", "P 0.096 5.926 39.024", "P 3.931 6.107 39.024", "P -0.085 2.091 39.024", "In 0.004 -0.007 40.446", "In 4.019 4.009 40.446", "Al 4.021 -0.008 40.447", "Al 0.003 4.009 40.446", "P 2.103 -0.096 41.868", "P 6.117 3.920 41.868", "P 5.938 0.085 41.869", "P 1.921 4.101 41.868", "In 2.010 2.003 43.290", "In 6.026 6.019 43.291", "Al 2.010 6.019 43.290", "Al 6.027 2.003 43.291", "P 4.109 1.914 44.712", "P 0.092 5.930 44.712", "P 3.928 6.111 44.713", "P -0.088 2.096 44.714", "In 0.000 -0.004 46.135", "In 4.015 4.013 46.134", "Al 4.017 -0.002 46.135", "Al 0.000 4.014 46.135", "P 2.098 -0.090 47.557", "P 6.114 3.926 47.557", "P 5.935 0.091 47.558", "P 1.918 4.107 47.557", "In 2.007 2.008 48.979", "In 6.024 6.025 48.979", "Al 2.008 6.024 48.980", "Al 6.024 2.009 48.980", "P 4.106 1.918 50.401", "P 0.090 5.934 50.402", "P 3.926 6.117 50.402", "P -0.091 2.101 50.402", "In 0.000 0.001 51.822", "In 4.015 4.017 51.822", "Al 4.016 0.002 51.826", "Al -0.001 4.018 51.826", "P 2.096 -0.091 53.247", "P 6.112 3.926 53.247", "P 5.935 0.094 53.246", "P 1.919 4.109 53.246", "In 2.008 2.009 54.666", "In 6.023 6.026 54.666", "Al 2.007 6.025 54.671", "Al 6.024 2.010 54.672", "P 4.102 1.918 56.089", "P 0.085 5.933 56.088", "P 3.929 6.115 56.088", "P -0.087 2.098 56.088"], "doped": ["In -0.004 -0.005 0.717", "In 4.012 4.011 0.717", "Ga 4.012 -0.005 0.726", "Ga -0.004 4.011 0.725", "P 2.088 -0.093 2.139", "P 6.104 3.923 2.139", "P 5.936 0.082 2.139", "P 1.920 4.098 2.139", "In 2.004 2.003 3.555", "In 6.020 6.019 3.555", "Ga 2.004 6.019 3.558", "Ga 6.020 2.003 3.558", "P 4.097 1.917 4.974", "P 0.081 5.933 4.974", "P 3.927 6.105 4.974", "P -0.089 2.089 4.975", "In -0.004 -0.005 6.392", "In 4.012 4.011 6.392", "Ga 4.012 -0.005 6.393", "Ga -0.004 4.011 6.393", "P 2.090 -0.091 7.810", "P 6.106 3.925 7.810", "P 5.935 0.081 7.810", "P 1.919 4.097 7.810", "In 2.005 2.003 9.228", "In 6.020 6.019 9.228", "Ga 2.004 6.019 9.228", "Ga 6.020 2.003 9.228", "P 4.098 1.917 10.646", "P 0.082 5.933 10.646", "P 3.926 6.105 10.646", "P -0.089 2.089 10.646", "In -0.003 -0.005 12.065", "In 4.013 4.011 12.064", "Ga 4.013 -0.005 12.065", "Ga -0.003 4.011 12.064", "P 2.091 -0.090 13.483", "P 6.107 3.925 13.482", "P 5.935 0.080 13.483", "P 1.919 4.097 13.482", "In 2.004 2.004 14.901", "In 6.022 6.018 14.901", "Ga 2.007 6.019 14.900", "Ga 6.019 2.003 14.900", "P 4.098 1.918 16.319", "P 0.085 5.934 16.318", "P 3.928 6.104 16.318", "P -0.092 2.088 16.318", "In -0.003 -0.005 17.738", "In 4.013 4.011 17.739", "Ga 4.013 -0.005 17.735", "Ga -0.003 4.011 17.734", "P 2.092 -0.092 19.153", "P 6.109 3.933 19.153", "P 5.934 0.082 19.153", "P 1.917 4.088 19.153", "In 2.021 1.997 20.582", "In 6.006 6.024 20.582", "Ga 1.997 6.012 20.565", "Ga 6.031 2.009 20.565", "P 4.125 1.888 21.995", "P 0.076 5.936 21.990", "P 3.902 6.133 21.995", "P -0.081 2.084 21.990", "In -0.002 -0.006 23.421", "In 4.014 4.010 23.386", "Fe 4.014 -0.006 23.401", "Ga -0.002 4.010 23.401", "P 2.122 -0.115 24.809", "P 6.106 3.934 24.814", "P 5.906 0.103 24.809", "P 1.922 4.086 24.814", "In 2.012 1.987 26.228", "In 6.016 6.034 26.227", "Ga 2.000 6.009 26.234", "Ga 6.028 2.011 26.234", "P 4.106 1.915 27.653", "P 0.080 5.930 27.653", "P 3.922 6.105 27.653", "P -0.084 2.090 27.653", "In -0.002 -0.006 29.073", "In 4.014 4.010 29.073", "Al 4.014 -0.006 29.070", "Al -0.002 4.010 29.072", "P 2.097 -0.094 30.494", "P 6.113 3.919 30.495", "P 5.931 0.082 30.495", "P 1.915 4.101 30.495", "In 2.005 2.003 31.918", "In 6.022 6.017 31.918", "Al 2.005 6.020 31.916", "Al 6.022 2.000 31.916", "P 4.104 1.912 33.339", "P 0.088 5.928 33.340", "P 3.923 6.108 33.340", "P -0.094 2.092 33.340", "In -0.003 -0.006 34.762", "In 4.013 4.010 34.762", "Al 4.013 -0.006 34.762", "Al -0.003 4.010 34.762", "P 2.095 -0.096 36.184", "P 6.111 3.920 36.184", "P 5.930 0.085 36.185", "P 1.915 4.100 36.185", "In 2.004 2.002 37.607", "In 6.020 6.018 37.607", "Al 2.004 6.018 37.607", "Al 6.020 2.003 37.607", "P 4.103 1.912 39.029", "P 0.087 5.928 39.029", "P 3.922 6.109 39.029", "P -0.094 2.093 39.029", "In -0.004 -0.006 40.452", "In 4.012 4.010 40.452", "Al 4.012 -0.005 40.452", "Al -0.004 4.011 40.452", "P 2.094 -0.096 41.874", "P 6.110 3.920 41.874", "P 5.930 0.085 41.874", "P 1.914 4.101 41.874", "In 2.004 2.002 43.296", "In 6.020 6.018 43.296", "Al 2.004 6.018 43.296", "Al 6.020 2.002 43.296", "P 4.102 1.912 44.719", "P 0.086 5.928 44.719", "P 3.922 6.109 44.719", "P -0.094 2.093 44.719", "In -0.004 -0.006 46.141", "In 4.012 4.010 46.141", "Al 4.012 -0.006 46.141", "Al -0.004 4.010 46.141", "P 2.094 -0.096 47.564", "P 6.110 3.920 47.564", "P 5.930 0.085 47.564", "P 1.914 4.101 47.564", "In 2.004 2.002 48.986", "In 6.020 6.018 48.986", "Al 2.004 6.018 48.986", "Al 6.020 2.002 48.986", "P 4.102 1.911 50.408", "P 0.086 5.927 50.408", "P 3.922 6.109 50.408", "P -0.094 2.093 50.408", "In -0.004 -0.006 51.829", "In 4.012 4.010 51.829", "Al 4.012 -0.006 51.832", "Al -0.004 4.010 51.832", "P 2.093 -0.097 53.253", "P 6.109 3.919 53.253", "P 5.932 0.086 53.253", "P 1.916 4.102 53.253", "In 2.004 2.002 54.673", "In 6.020 6.018 54.673", "Al 2.004 6.018 54.678", "Al 6.020 2.002 54.678", "P 4.098 1.912 56.096", "P 0.083 5.928 56.096", "P 3.926 6.109 56.096", "P -0.090 2.093 56.096"]}, "run_times": ["r²SCAN relaxation in our DFT code (160 atoms): 151 s on 16 vCPUs (AMD EPYC).", "search of the dopant's sites with the learned potential PET-MAD (160 atoms): 334 s on 16 vCPUs (AMD EPYC).", "r²SCAN relaxation in our DFT code, 23 runs (160 atoms): 263 to 606 s each on 32 vCPUs (AMD EPYC).", "r²SCAN single point in our DFT code, 14 runs (2 to 160 atoms): 5 to 212 s each on 16 vCPUs (AMD EPYC, Intel Xeon).", "r²SCAN single point in our DFT code, 9 runs (160 atoms): 436 to 934 s each on 60 vCPUs (AMD EPYC, Intel Xeon).", "r²SCAN single point in our DFT code (160 atoms): 320 s on 32 vCPUs (AMD EPYC).", "run in our DFT code that needed a larger machine, 2 runs (160 atoms): 454 to 696 s each on 60 vCPUs (Intel Xeon).", "HSE06 single point in our DFT code, 3 runs (2 to 160 atoms): 8 to 191 s each on 16 vCPUs (AMD EPYC).", "HSE06 single point in our DFT code, 10 runs (160 atoms): 75 to 259 s each on 32 vCPUs (AMD EPYC).", "r²SCAN band edges of a bulk crystal in our DFT code, 4 runs (8 atoms): 6 to 13 s each on 16 vCPUs (AMD EPYC).", "HSE06 band edges of a bulk crystal in our DFT code, 2 runs (8 atoms): 25 to 29 s each on 16 vCPUs (AMD EPYC)."]}